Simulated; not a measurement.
{"formula": "CaScMg2Au4", "space_group": "R-3m", "property": "orbital make-up of the electronic states", "method": {"name": "r²SCAN, with Löwdin's projections of the states", "program": "our DFT code", "known_error": "In our tests on 61 crystals, our DFT code and VASP agreed within 0.05 eV on a centre and 1 point on a share nine times in ten, but another choice of orbitals often changes a share by 10 to 60% of itself, and typically moves a centre by 0.1 eV, or by 0.3 for an early metal's d and 0.7 for a metal's p."}, "notes": ["Our DFT code projects the states on free atoms' orbitals, made orthogonal by Löwdin's method, and our own script averages over energy, so counts and shares are approximate.", "A shell's centre is the mean energy of the middle 80% of its filled states, over all its element's atoms, and its marks are the means around their 10% and 90% points. Its count includes its share of the bonds, so a formally empty shell has one too.", "Energies are from the Fermi level, and states are counted down to −12 eV, or −17 for Sc 3d. A shell may have gaps between its marks, so its centre is a mean and needn't be a level. Weight in a distant band can pull a mark far out, and the centre too.", "Densities of states are of both spins, and are converged to about 5%, except beside narrow peaks and in dips. Those at the Fermi level are averaged over about 0.1 eV, so beside a steep edge they take in its tail.", "The empty d shell of Ca is projected on for the shares, and not for the counts.", "The d shells of Ca and Sc are wide enough to take in part of the neighbours' states, so their weight in the filled states and at the Fermi level can be too high.", "These states are calculated without spin–orbit coupling, which would split Au 5d."], "caution": "Some of these results are doubtful; see the notes after them.", "values": {"filled_shells": {"Sc 3d": {"electrons_per_atom": 2.0, "centre_eV": -2.54, "lower_mark_eV": -5.8, "upper_mark_eV": -0.2}, "Au 5d": {"electrons_per_atom": 9.8, "centre_eV": -4.9, "lower_mark_eV": -5.8, "upper_mark_eV": -3.9}}, "states_at_the_fermi_level_per_eV_per_atom": 0.51, "mean_states_per_eV_per_atom_in_ranges_from_the_fermi_level": {"−1.5 to 0 eV": 0.35, "−0.3 to 0 eV": 0.5, "0 to 0.3 eV": 0.48, "0 to 1.5 eV": 0.4}, "shares_at_the_fermi_level_percent": {"Sc 3d": 33, "Ca 3d": 13, "Au 5d": 6, "the rest": 48}, "states_at_the_fermi_level_per_eV_per_atom_of_its_element": {"Ca 3d": 0.55, "Sc 3d": 1.35, "Au 5d": 0.065}}, "structure": {"cell": {"a": 4.759, "c": 23.94}, "sites": [["Ca", "3a", 0, 0, 0], ["Sc", "3b", 0, 0, 0.5], ["Mg", "6c", 0, 0, 0.2483], ["Au", "6c", 0, 0, 0.1299], ["Au", "6c", 0, 0, 0.3841]], "relaxed_in": "r²SCAN", "starting_structure": "a calculated one from the Alexandria database"}, "ground_state": {"method": "r²SCAN", "program": "our DFT code", "energy_above_hull_meV_per_atom": 27, "magnetic_order": "none"}, "notes_on_the_results": {"notes": ["Within 1.5 eV of the Fermi level the density of states, per eV and atom and averaged over about 0.1 eV, is highest (0.51) at the Fermi level. Within 1.5 eV of the Fermi level it is lowest (0.22) at the lower end of that range.", "The rest of the states lies in shells that aren't named, such as most elements' outer s, or in no orbital, as between the atoms. At the Fermi level it is so large that the named shells are a poor description. Most metals' empty p shells aren't projected on, so their neighbours' counts and shares take in part of that weight."]}, "run_times": {"this_property": ["Our DFT code, r²SCAN single point with density of states, 2 runs (8 atoms, 9×9×9 k-mesh, 16×16×16 k-mesh for the density of states): 22 to 24 s each on 16 vCPUs (AMD EPYC).", "Of these, the runs added for the analysis of the shells (methods run: r²SCAN) used 5.9 vCPU-minutes.", "Of these, the runs added for the analysis of the Fermi level (methods run: r²SCAN) used 6.4 vCPU-minutes.", "A calculation may also rest on runs that weren't added for it."]}}